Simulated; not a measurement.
{"formula": "UCu2Ge2", "space_group": "I4/mmm", "property": "a calculation that gave no result", "of": {"calculation": "a slab", "settings": {"faces": 3, "most_electrons": 2100, "hybrid_electrons": 1200, "states": true, "thickness": 12, "hybrid": false}, "face": "(0 0 1)"}, "method": {"name": "a slab, for the crystal as relaxed in r²SCAN", "program": "dft"}, "notes": ["The remaining notes are on the crystal's structure and ground state.", "A partly filled 5f shell has several states in r²SCAN, and a calculation can end in one that is up to 0.1 eV per atom above the lowest, with another gap and another ranking of the magnetic orders. In our tests, r²SCAN's volumes for metals with moments on uranium ran from 4% too small to 7% too large.", "DFT can miss strong correlation in the 5f bands of uranium, so the real states at the Fermi level may be quite different.", "r²SCAN can give a metal moments that are too large, or that the real one lacks, and can choose the wrong order."], "caution": "The crystal's structure or ground state is in some doubt; see the notes after the results.", "structure": {"cell": {"a": 4.085, "c": 10.253}, "sites": [["U", "2a", 0, 0, 0], ["Cu", "4d", 0, 0.5, 0.25], ["Ge", "4e", 0, 0, 0.3785]], "relaxed_in": "r²SCAN", "starting_structure": "a calculated one from the Materials Project"}, "ground_state": {"method": "r²SCAN", "program": "dft", "energy_above_hull_meV_per_atom": 0, "magnetic_order": "antiferromagnetic"}, "notes_on_the_results": {"notes": ["The slab of (0 0 1) gave no values. A run needed more time or memory than it was given.", "The remaining notes are on the crystal's structure and ground state.", "The ground state's moments on uranium are the spins alone, without the orbital moments that spin–orbit coupling brings. The real moments on uranium, and their order, may be quite different, and in many such metals they vanish.", "In its magnetic order, a distortion strains the crystal by up to 1.2% and shifts atoms by up to 0.01 Å, which is averaged out in the structure that is given."]}, "run_times": {"this_calculation": ["The learned potential PET-OMat, first guess at the structure, which DFT may not use (20 atoms): 9 s on 4 vCPUs (Intel Xeon).", "The learned potential PET-OMat, screening and relaxations of candidate slabs, 3 runs (at most 96 atoms): from 42 s (1 face) to 3.6 min (7 faces) on 16 vCPUs, summing to 6.0 min.", "r²SCAN relaxation in a fixed cell, 3 runs (spin-polarised, cell with vacuum): from 15 min (60 atoms, 21 k-points, 5 steps) to 42 min (60 atoms, 21 k-points, 6 steps) on 16 vCPUs (Intel Xeon), summing to 75 min.", "r²SCAN relaxation in a fixed cell (80 atoms, 16 k-points, spin-polarised, cell with vacuum, 5 steps): 16 min on 32 vCPUs (Intel Xeon).", "r²SCAN single point (80 atoms, 30 k-points, spin-polarised, cell with vacuum): 15 min on 32 vCPUs (Intel Xeon).", "r²SCAN single point, 4 runs (spin-polarised): from 8.3 min to 28 min (both of those: 60 atoms, 40 k-points, cell with vacuum) on 16 vCPUs (Intel Xeon), summing to 57 min.", "r²SCAN single point, with its SCF unconverged, 2 runs (80 atoms, 25 k-points, spin-polarised, cell with vacuum): 2.9 to 5.4 h each on 32 vCPUs (Intel Xeon).", "r²SCAN single point, out of memory (80 atoms, 25 k-points, spin-polarised, cell with vacuum): 3 s on 32 vCPUs (Intel Xeon).", "Together these used 318 vCPU-hours."]}}